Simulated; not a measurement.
{"formula": "YbHgSn", "space_group": "P6_3mc", "property": "Seebeck coefficient against doping and temperature", "of": {"carriers": "electrons"}, "method": {"name": "Boltzmann equation at a constant relaxation time, on r²SCAN's bands with spin–orbit coupling", "program": "The DFT code and BoltzTraP2 26.3.1", "known_error": "In our tests on six undoped semimetals at 300 K, it had the wrong sign in four, and missed the measured coefficients by 9 to 177 μV/K. In later tests with the DFT code on ScAs and WSi₂, whose bands overlap by over 1 eV, it had the right signs, and missed their small coefficients by up to 7 μV/K. Our only test on a doped crystal whose bands overlap by over 0.1 eV in r²SCAN was Cu₃SbSe₄, which is really a semiconductor, and there it missed measured coefficients by up to 340 μV/K."}, "notes": ["Each mass is that of one parabolic band with as many electrons and the same conductivity or Seebeck coefficient. Those are of the electrons alone, and count the undoped crystal's own among them.", "The values without an axis are for grains of all orientations side by side.", "While one sign of carrier conducts, the coefficient depends on how the relaxation time changes with energy, and not on its length. The second set of values has scattering in proportion to the density of states, which in doped crystals missed measurements by more, nearly always falling short, and sometimes had the wrong sign. Among undoped semimetals it had the measured sign in CoSi, NbP, NbAs, TaAs and ScAs, but on r²SCAN's bands not in Fe₂VAl.", "Doping only moves the Fermi level in the static crystal's bands, which is crude at 10²¹ per cm³. Phonon drag and polarons are left out, and whether the crystal can be so doped or so heated isn't calculated.", "The remaining notes are on the crystal's structure and ground state.", "r²SCAN binds trivalent Yb too weakly, by about 0.6 eV for each Yb atom beyond its usual error, and divalent YbCl₂ by 0.4, in our tests against measurement. It also puts Yb's filled 4f levels too high, which narrows the gap of a compound of divalent Yb or closes it."], "caution": "Some of these results are doubtful; see the notes after them.", "values": {"net_doping_per_cm3": [1e+18, 1e+19, 1e+20, 1e+21], "seebeck_coefficient_microvolt_per_K": {"300 K": [-53, -53, -51, -38], "600 K": [-70, -70, -69, -60], "900 K": [-75, -75, -75, -68]}, "seebeck_coefficient_with_scattering_by_density_of_states_microvolt_per_K": {"300 K": [-72, -72, -70, -46], "600 K": [-83, -83, -82, -67], "900 K": [-73, -73, -72, -61]}, "seebeck_coefficient_by_axis_microvolt_per_K": {"a": {"300 K": [-55, -55, -53, -38], "600 K": [-70, -70, -69, -59], "900 K": [-74, -74, -74, -67]}, "c": {"300 K": [-40, -40, -40, -38], "600 K": [-70, -70, -69, -65], "900 K": [-80, -80, -79, -74]}}, "conductivity_over_relaxation_time_1e18_per_ohm_m_s": {"300 K": [76, 77, 79, 120], "600 K": [110, 110, 120, 140], "900 K": [160, 160, 160, 170]}, "conductivity_over_relaxation_time_by_axis_1e18_per_ohm_m_s": {"a": {"300 K": [98, 98, 100, 150], "600 K": [150, 150, 150, 180], "900 K": [200, 200, 200, 220]}, "c": {"300 K": [33, 33, 34, 48], "600 K": [49, 49, 50, 60], "900 K": [70, 70, 71, 79]}}, "undoped_seebeck_coefficient_microvolt_per_K": {"300 K": -53, "600 K": -70, "900 K": -75}, "undoped_seebeck_coefficient_with_scattering_by_density_of_states_microvolt_per_K": {"300 K": -72, "600 K": -83, "900 K": -73}, "undoped_seebeck_coefficient_by_axis_microvolt_per_K": {"a": {"300 K": -55, "600 K": -70, "900 K": -74}, "c": {"300 K": -40, "600 K": -70, "900 K": -80}}, "undoped_conductivity_over_relaxation_time_1e18_per_ohm_m_s": {"300 K": 76, "600 K": 110, "900 K": 160}, "undoped_conductivity_over_relaxation_time_by_axis_1e18_per_ohm_m_s": {"a": {"300 K": 98, "600 K": 150, "900 K": 200}, "c": {"300 K": 33, "600 K": 49, "900 K": 70}}, "undoped_carriers_of_each_sign_per_cm3": {"300 K": 8.7e+20, "600 K": 1.4e+21, "900 K": 2.1e+21}, "fermi_level_above_the_conduction_band_bottom_eV": {"300 K": [0.14, 0.14, 0.15, 0.21], "600 K": [0.2, 0.2, 0.21, 0.24], "900 K": [0.27, 0.27, 0.27, 0.3]}, "conductivity_mass_in_electron_masses": {"300 K": [0.45, 0.45, 0.45, 0.42], "600 K": [0.42, 0.42, 0.42, 0.41], "900 K": [0.41, 0.41, 0.41, 0.41]}, "seebeck_mass_in_electron_masses": {"300 K": [2.4, 2.4, 2.3, 2.1], "600 K": [2.0, 2.0, 2.0, 1.9], "900 K": [1.7, 1.7, 1.7, 1.7]}, "highest_power_factor_over_relaxation_time_1e10_W_per_m_K2_s": {"300 K": 21, "600 K": 56, "900 K": 88}, "doping_at_that_power_factor_per_cm3": {"300 K": 1e+17, "600 K": 1e+17, "900 K": 1e+17}, "seebeck_coefficient_at_that_power_factor_microvolt_per_K": {"300 K": -53, "600 K": -70, "900 K": -75}, "overlap_of_these_bands_eV": 0.51}, "structure": {"cell": {"a": 4.826, "c": 7.649}, "sites": [["Yb", "2a", 0, 0, 0], ["Hg", "2b", "1/3", "2/3", 0.1843], ["Sn", "2b", "1/3", "2/3", 0.7825]], "relaxed_in": "r²SCAN", "starting_structure": "a calculated one from the Materials Project"}, "ground_state": {"method": "r²SCAN", "program": "dft", "energy_above_hull_meV_per_atom": 0, "magnetic_order": "none"}, "notes_on_the_results": {"notes": ["The undoped crystal's own electrons and holes change the coefficient by 10 μV/K or more up to 10²¹ per cm³ at 300 K, up to 10²¹ at 600 K and up to 10²¹ at 900 K, and the second set's often at heavier doping and lower temperature too. Those values hang on the overlap, and on giving electrons and holes the same relaxation time. r²SCAN can close a real gap.", "The bands have an overlap of 0.51 eV, against an overlap of 0.80 eV without spin–orbit coupling. A narrow gap or an overlap can change much with the method, and these results with it. r²SCAN puts empty f bands too low and filled ones too high, so these results would be unreliable if the narrow f bands of Yb lay near a band edge, which this calculation doesn't tell.", "Within 0.3 eV of their bottom, the conduction bands have minima at M (3 valleys) and at a point near k = (0, 0, 0.31) (2 valleys, 0.25 eV higher). Here k is in the reciprocal axes of the conventional cell. Valleys with a barrier of under 15 meV between them count as one.", "BoltzTraP2 interpolated the bands from 650 k-points that symmetry leaves distinct, and misses further points in and around the overlap by about 2 meV.", "If the real crystal has a gap, even HSE06 may leave it too narrow or closed, since the structure was relaxed without one, which can move the bonds that set it.", "The undoped values hang on the overlap, and the coefficient above all on the assumption that electrons and holes have the same relaxation time.", "The highest power factor is sought among the dopings of 10¹⁷ to 10²¹ per cm³ that give the coefficient the carriers' own sign, and leave the Fermi level within 0.5 eV of the overlap. At 300, 600 and 900 K it is still rising at one of those limits. At 300, 600 and 900 K its coefficient is under 100 μV/K in size, so the carriers' own conduction of heat would leave a poor thermoelectric.", "The remaining notes are on the crystal's structure and ground state.", "Learned potentials relaxed some other structures of this formula and put them higher, and DFT didn't calculate them, so one may still be lower.", "Spin–orbit coupling takes the ground state's density of states at the Fermi level from 0.23 to 0.44 per eV per atom."]}, "run_times": {"this_property": ["r²SCAN+SOC single point with band energies, 4 runs (6 atoms, 486 k-points): from 21 s (bands at 30 k-points) to 60 s (bands at 248 k-points) on 16 vCPUs (AMD EPYC), summing to 3.0 min.", "BoltzTraP2, band interpolation and Boltzmann transport (6 atoms, 36 bands, 650 irreducible k-points): 55 s on 4 vCPUs (AMD EPYC).", "BoltzTraP2, band interpolation and search for valleys (6 atoms, 36 bands, 650 irreducible k-points): 33 s on 4 vCPUs (AMD EPYC).", "Together these used 54 vCPU-minutes."]}}